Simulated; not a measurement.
{"formula": "CuAu3Ge", "space_group": "P2_1/m", "property": "plasma frequency and Fermi velocity", "method": {"name": "r²SCAN", "program": "The DFT code and BoltzTraP2 26.3.1", "known_error": "In our tests on 28 metals, its plasma frequencies missed the measured ones by 13% in the median and were mostly too high, most of all in the magnets Fe and FeSn, at 1.7 and 2.6 times the measured."}, "notes": ["BoltzTraP2 interpolated the bands from 1816 irreducible k-points. The sums over the Fermi surface are at 300 K, without spin–orbit coupling. The plasma frequency is Drude's, unscreened. All electrons are taken to have one mean free path λ, which isn't calculated. Correlations that make electrons heavier are left out."], "values": {"plasma_frequency_eV": 5.7, "rms_fermi_velocity_1e5_m_per_s": 9.06, "resistivity_times_mean_free_path_1e-16_ohm_m2": 14.5, "lowest_plasma_frequency_eV": 4.08, "highest_plasma_frequency_eV": 6.93, "resistivity_times_mean_free_path_along_best_axis_1e-16_ohm_m2": 10.3, "resistivity_times_mean_free_path_along_worst_axis_1e-16_ohm_m2": 26.6}, "structure": {"cell": {"a": 5.07, "b": 4.478, "c": 7.686, "beta": 108.77}, "sites": [["Cu", "2e", 0.1834, 0.25, 0.2864], ["Au", "2e", 0.0223, 0.25, 0.8979], ["Au", "2e", 0.6023, 0.25, 0.1222], ["Au", "2e", 0.821, 0.25, 0.5072], ["Ge", "2e", 0.4595, 0.25, 0.6945]], "relaxed_in": "r²SCAN", "starting_structure": "a calculated one from the Alexandria database"}, "ground_state": {"method": "r²SCAN", "program": "dft", "energy_above_hull_meV_per_atom": 102, "magnetic_order": "none"}, "notes_on_the_results": {"notes": ["The plasma frequency is 6.93 eV along b, 5.72 along a and 4.08 normal to the ab plane, with a root mean square of 5.70. On their own k-mesh, these sums have 0.25 states per eV and atom at the Fermi level.", "The resistivity times λ is 10.3 × 10⁻¹⁶ Ω m² along b, 13.8 along a and 26.6 normal to the ab plane, with a harmonic mean of 14.5.", "The remaining notes are on the crystal's structure and ground state.", "The crystal's relaxation began in space group P-1 with 10 atoms in the primitive cell, and ended within 0.03 Å of the higher symmetry of space group P2_1/m."]}, "run_times": {"this_property": ["r²SCAN single point with band energies, 6 runs (10 atoms, 280 k-points): from 19 s (bands at 242 k-points) to 61 s (bands at 908 k-points) on 16 vCPUs, summing to 3.2 min.", "BoltzTraP2, band interpolation and Boltzmann transport, 3 runs (10 atoms, 5 bands): from 11 s (706 irreducible k-points) to 18 s (1,816 irreducible k-points) on 4 vCPUs (AMD EPYC), summing to 43 s.", "Together these used 55 vCPU-minutes."]}}